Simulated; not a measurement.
{"formula": "La2Rh3PdSn4", "space_group": "P-4m2", "property": "optical response and colour of a metal", "method": {"name": "r²SCAN", "program": "dft", "known_error": "In our tests on 21 metals, its reflectance near 633 nm missed the measured one by 4 percentage points in the median, but by 19 to 28 in copper, TiN and AuAl₂, and in an earlier test by 38 in VN."}, "notes": ["The spectrum is that of independent particles, without local fields or spin–orbit coupling. The free electrons' damping isn't calculated, but taken as 0.1 eV. The transitions between bands are smeared by 0.1 eV, and their lifetimes, which would smooth peaks and dips, are left out.", "A reflectance is a flat surface's at normal incidence, and the colour is that of its mirror reflection in daylight. They and ε are means over polarisations. The film is free-standing and has that mean ε, and the sunlight is AM1.5G. The sphere is far smaller than the wavelength, and a value for a range is a mean over photon energy.", "r²SCAN misplaces the f levels of La, so the transitions from or to them are unreliable.", "The lowest plasmon is taken as the first energy at which ε₁ rises through zero with an ε₂ under 2, or under 5 if that zero is sharp. The strongest peak of energy loss can lie far higher. Over 8 eV ε₁ often grazes zero, so the plasmon can be many eV wide, and another zero could have counted. Its energy hasn't been tested against measurement."], "structure": {"cell": {"a": 4.59, "c": 10.497}, "sites": [["La", "2g", 0, 0.5, 0.2484], ["Rh", "1a", 0, 0, 0], ["Rh", "2g", 0, 0.5, 0.6279], ["Pd", "1b", 0.5, 0.5, 0], ["Sn", "1c", 0.5, 0.5, 0.5], ["Sn", "1d", 0, 0, 0.5], ["Sn", "2g", 0, 0.5, 0.8732]], "relaxed_in": "r²SCAN", "starting_structure": "a calculated one from the Alexandria database"}, "values": {"unscreened_plasma_energy_of_free_electrons_eV": 3.99, "least_unscreened_plasma_energy_over_polarisations_eV": 2.5, "polarisation_of_plasmon_and_onset": "across c", "lowest_plasmon_eV": 13.19, "interband_onset_eV": null, "reflectance_percent": {"450 nm": 38, "550 nm": 48, "633 nm": 46, "650 nm": 46}, "permittivity_at_633_nm": {"ε1": -0.71, "ε2": 12}, "interband_ε2": {"0.5 eV": 88, "0.75 eV": 48, "1 eV": 29, "1.25 eV": 18, "1.5 eV": 11, "2 eV": 12, "3 eV": 8.2, "5 eV": 7.2}, "plasmonic_quality_−ε1/ε2_at_633_nm": 0.06, "colour_CIELAB": {"L*": 74, "a*": -4, "b*": 8, "C*": 9}, "sunlight_absorbed_by_an_opaque_piece_percent": 42, "daylight_through_a_10_nm_film_percent": 37, "width_of_hyperbolic_range_eV": 0.0, "absorption_of_a_small_sphere_in_water_um2_per_um3": {"400 to 700 nm": 24, "700 to 1350 nm": 7.9}, "mean_interband_ε2_from_800_to_2500_nm": 34}, "ground_state": {"method": "r²SCAN", "program": "dft", "energy_above_hull_meV_per_atom": 14, "magnetic_order": "none"}, "notes_on_the_results": {"notes": ["The free electrons' plasma energy is 3.99 eV (4.6 across c and 2.5 along c). The plasmon is given for light polarised across c, where the crystal conducts best. That polarisation's ε₁ first rises through zero at 2.71 eV, but with an ε₂ of 8.0 that is too damped to count as a plasmon. The lowest zero that is sharp, or has little loss, is the plasmon at 13.19 eV.", "For light polarised across c, the ε₂ of the transitions between bands is already over 1 at 0.3 eV, the lowest energy that is looked at, so no onset is given. A clear window, in which it stays under 1 just above the plasmon, is looked for only where the plasmon lies under 5 eV.", "At 633 nm, depending on the polarisation, it reflects 48% across c and 42% along c, a contrast of 6 points.", "The absorption of a small sphere of it in water has no strong, clear peak between 0.5 and 5 eV, but rises to 55 μm² per μm³ by 5 eV. The sphere's plasmon needs ε₁ near −3.5 and a small ε₂.", "From 4.53 eV to 5.52 eV, ε₁ is negative for one polarisation and positive for another, and that is the widest of several such stretches. But to count as hyperbolic it has to be larger in size than ε₂ in both, and no such range is 0.05 eV wide. Within that stretch it comes nearest at 5.28 eV, where ε is 1.8 + 7.6i across c and −1.1 + 6.7i along c."]}, "run_times": {"this_property": ["r²SCAN single point with independent-particle optics (10 atoms, 294 k-points, 147-point k-mesh for the optics, 185 bands, k·p interpolation between the k-points): 2.1 min on 4 vCPUs (AMD EPYC)."]}}